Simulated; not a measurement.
{"formula": "Fr2TlAlH6", "space_group": "Fm-3m", "property": "refractive index and optical absorption", "method": {"name": "r²SCAN with spin–orbit coupling, by independent particles, with the shift that would give HSE06's gap without the coupling, and without excitons, local fields or phonons", "program": "dft", "known_error": "In our tests it missed 15 measured gaps of compounds of Tl, Pb or Bi by 0.4 eV on average, mostly too low, and eight refractive indices were 4% too high."}, "notes": ["Each transition is smeared by 0.1 eV, which limits how well an onset is placed.", "The onsets share the error of HSE06's gap. In our tests on 150 semiconductors to which it gave 1 to 4 eV, HSE06 missed the measured gap by 0.3 eV on average, and was up to about 1 eV too narrow in ionic ones.", "The remaining notes are on the crystal's structure and ground state.", "Nearly all the compounds of Fr from which the hull is built are copies of like elements' compounds, so a missing competing phase is likelier than usual.", "The gap in r²SCAN is typically 20 to 30% too narrow, by our tests.", "With spin–orbit coupling a gap in r²SCAN is usually too narrow, so it needn't be nearer the real one than the gap without."], "caution": "Some of these results are doubtful; see the notes after them.", "structure": {"cell": {"a": 8.953}, "sites": [["Fr", "8c", 0.25, 0.25, 0.25], ["Tl", "4a", 0, 0, 0], ["Al", "4b", 0.5, 0.5, 0.5], ["H", "24e", 0.3006, 0, 0]], "relaxed_in": "r²SCAN", "starting_structure": "a guess, made by putting other elements into another crystal's structure, with its cell estimated from like compounds, by learned potentials and a fit to DFT's volumes"}, "values": {"refractive_index_at_long_wavelengths": 2.35, "electronic_permittivity": 5.5, "refractive_index_at_589_nm": 2.86, "abbe_number": null, "onset_of_direct_absorption_at_1_per_μm_eV": 2.11, "onset_above_band_gap_eV": 0.48, "onset_of_direct_absorption_at_10_per_μm_eV": 2.34, "direct_absorption_at_589_nm_per_μm": 0, "efficiency_of_an_ideal_solar_cell_0.5_μm_thick_by_direct_absorption_percent": 14.5}, "ground_state": {"method": "r²SCAN", "program": "dft", "energy_above_hull_meV_per_atom": 70, "magnetic_order": "none"}, "notes_on_the_results": {"notes": ["Every transition is moved up by 0.34 eV, which without the coupling would make the least direct gap 2.74 eV, as in HSE06. The coupling narrows r²SCAN's least direct gap by 0.63 eV, to 1.77 eV, which the shift makes 2.11 eV. It narrows r²SCAN's band gap by 0.12 eV, and the same change turns the 1.74 eV in HSE06 into 1.62 eV.", "Up to 9 eV, the mean ε₂, smoothed by 0.1 eV, has peaks of 8.5 at 3.4 eV, 5.3 at 4.8 eV and 4.2 at 7.4 eV.", "The index rises by 0.1461 from 656 to 486 nm, for an Abbe number of 12.8, which doesn't count, since the crystal absorbs at or near those wavelengths.", "Sunlight (AM1.5G) offers 24.8 mA/cm² above the band gap of 1.62 eV, of which a film 500 nm thick on a mirror, with no reflection at its front, absorbs 12.1 by direct transitions. With only the radiative loss of a perfect absorber with that gap, a film's efficiency would be 14.5%. With so indirect a gap a real film also absorbs with a phonon's help, as silicon does, and could be far more efficient.", "Without the coupling, by the same functional and shift, absorption would reach 1 per μm at 2.74 eV, which is 1.00 eV above its band gap of 1.74 eV; the index at 589 nm would be 2.55; a film's efficiency would be 4.7%."]}, "run_times": {"this_property": ["HSE06 single point with band energies (10 atoms, 5×5×5 k-mesh, bands at 4 k-points): 16 s on 16 vCPUs (Intel Xeon).", "r²SCAN+SOC single point with band energies (10 atoms, 4×4×4 k-mesh, with a search for the band edges over many further k-points): 24 s on 16 vCPUs (Intel Xeon).", "r²SCAN+SOC single point with independent-particle optics (10 atoms, 5×5×5 k-mesh, 30×30×30 k-mesh for the optics, 74 empty bands): 23 min on 16 vCPUs (Intel Xeon).", "r²SCAN single point with independent-particle optics (10 atoms, 5×5×5 k-mesh, 30×30×30 k-mesh for the optics, 37 empty bands): 1.9 min on 16 vCPUs (Intel Xeon).", "r²SCAN single point with independent-particle optics (10 atoms, 5×5×5 k-mesh, 37 empty bands, k·p interpolation between the k-points): 56 s on 4 vCPUs (Intel Xeon).", "Together these used 7.0 vCPU-hours."]}}